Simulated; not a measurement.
{"formula": "LaMnRu", "space_group": "Imma", "property": "Bader charges", "method": {"name": "r²SCAN, with Bader's analysis of the density", "program": "our DFT code", "known_error": "In our tests on over 100 crystals, our DFT code's and VASP's mean charges of an element differed by 0.01 e in the median, and by about 0.3 e at most, in perchlorates, where our DFT code's match a calculation with all the electrons."}, "notes": ["A Bader charge is not an oxidation state: in a salt it's usually smaller, and in an alloy it also counts how the atoms share the space.", "Our own script averages the atoms' charges, and gives any maximum of the density on a bond between two like atoms of a non-metal or metalloid to those atoms.", "Electrons between the atoms, as in an electride, count as an atom's unless the density has a maximum there.", "The remaining notes are on the crystal's structure and ground state.", "r²SCAN can give a metal moments that are too large, or that the real one lacks, and can choose the wrong order.", "r²SCAN's large moments on Mn made several metals' volumes over 5% too large in our tests."], "caution": "The crystal's structure or ground state is in some doubt; see the notes after the results.", "structure": {"cell": {"a": 6.021, "b": 5.868, "c": 6.826}, "sites": [["La", "4e", 0, 0.25, 0.6609], ["Mn", "4c", 0.25, 0.25, 0.25], ["Ru", "4a", 0, 0, 0]], "relaxed_in": "r²SCAN", "starting_structure": "a calculated one from the Alexandria database"}, "values": {"mean_charges_e": {"La": 1.07, "Mn": 0.17, "Ru": -1.24}, "mean_basin_volumes_Å3": {"La": 21.6, "Mn": 16.2, "Ru": 22.5}}, "ground_state": {"method": "r²SCAN", "program": "our DFT code", "energy_above_hull_meV_per_atom": 72, "magnetic_order": "antiferromagnetic", "kind_of_order_is_decided_in_this_method": false}, "notes_on_the_results": {"notes": ["The remaining notes are on the crystal's structure and ground state.", "The magnetic order is undecided, since the lowest states are too close to rank with confidence."]}, "run_times": {"this_property": ["Our DFT code, r²SCAN single point with Bader charges (6 atoms, 9×9×9 k-mesh, spin-polarised): 22 s on 16 vCPUs (AMD EPYC)."]}}